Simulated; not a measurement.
{"formula": "RhAs2O6", "space_group": "C2/m", "property": "electric field gradients and quadrupole couplings", "method": {"name": "r²SCAN", "program": "dft", "known_error": "In our tests on 74 crystals, none a known magnet or with a U, 83 quadrupole couplings lay typically 10% from the measured ones, but small ones can be far off, and in four salts with nearly degenerate d orbitals Fe's Mössbauer splittings were mostly 1.6 to 3 times too large."}, "notes": ["The gradients are for atoms at rest. Vzz is the tensor's principal value of largest size. A coupling is the size of eQVzz/h, for the isotope's tabulated quadrupole moment Q (Stone, IAEA, INDC(NDS)-0833, 2021). A site's number counts its element's sites in the structure's order.", "The gradients are those of the magnetic state, whose order, uneven filling of the orbitals or slight distortion can give a site a gradient or an asymmetry that the structure's symmetry forbids. Where it makes a site's atoms differ, the largest is given. An NQR line leaves out the hyperfine field of that order, which would split it.", "The remaining notes are on the crystal's structure and ground state.", "r²SCAN can choose the wrong magnetic order, or give one to a crystal that really has none."], "caution": "The crystal's structure or ground state is in some doubt; see the notes after the results.", "structure": {"cell": {"a": 4.927, "b": 8.241, "c": 4.582, "beta": 95.34}, "sites": [["Rh", "2a", 0, 0, 0], ["As", "4h", 0, 0.3344, 0.5], ["O", "4i", 0.3871, 0, 0.7195], ["O", "8j", 0.1679, 0.1838, 0.2774]], "relaxed_in": "r²SCAN", "starting_structure": "a calculated one from the Open Quantum Materials Database"}, "values": {"sites": {"Rh": {"Vzz_1e21_V_per_m2": -12.6, "asymmetry": 0.09}, "As": {"Vzz_1e21_V_per_m2": 3.12, "asymmetry": 0.74, "Vzz_axis": "at 73° to its shortest bond (to O)", "isotope": "75As", "quadrupole_coupling_size_MHz": 23.5, "highest_NQR_line_MHz": 12.7}, "O1": {"Vzz_1e21_V_per_m2": -13.3, "asymmetry": 0.63, "isotope": "17O", "quadrupole_coupling_size_MHz": 8.23, "highest_NQR_line_MHz": 2.31}, "O2": {"Vzz_1e21_V_per_m2": -14.5, "asymmetry": 0.24, "isotope": "17O", "quadrupole_coupling_size_MHz": 9.0, "highest_NQR_line_MHz": 2.67}}}, "ground_state": {"method": "r²SCAN", "program": "dft", "energy_above_hull_meV_per_atom": 62, "magnetic_order": "antiferromagnetic"}, "notes_on_the_results": {"notes": ["By Löwdin's projections, As's p orbital along the axis of Vzz holds 0.66 electrons, and the two across it 0.66 each on average. These counts move charge from anions to cations, so they compare only between sites with like neighbours, and to about 0.03 electron. In our tests an imbalance of under 0.2 electron followed the gradient poorly.", "The remaining notes are on the crystal's structure and ground state.", "The crystal's relaxation began in space group P-31m with 9 atoms in the primitive cell, and didn't keep that symmetry.", "Against the structure on which the magnetic orders were first compared, the lowest one's relaxation strains the crystal by up to 5.9% and shifts atoms by up to 0.10 Å.", "Without a U, the gap in r²SCAN of a compound with moments on an open d shell can be several times too narrow.", "The ground state leaves out spin–orbit coupling, which is strong on Rh, and can change or remove the moments, and with them the order and any gap."]}, "run_times": {"this_property": ["r²SCAN single point with electric field gradients (18 atoms, 245 k-points, spin-polarised): 61 s on 4 vCPUs (Intel Xeon).", "r²SCAN single point (18 atoms, 245 k-points, spin-polarised): 89 s on 4 vCPUs (Intel Xeon).", "Together these used 10 vCPU-minutes."]}}